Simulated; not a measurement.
{"what": "The passage of one Cl atom through graphene with a six-atom hole (one ring) whose 6 rim atoms are replaced by O.", "series": ["Non-metal atoms through graphene with a six-atom hole (one ring) whose 6 rim atoms are replaced by O (the atom changes)", "Cl atoms through openings in graphene (the opening changes)"], "method": "Plane-wave PAW DFT in VASP 6.6.1, with Gaussian smearing of 0.05 eV, and a correction of the energy for the cell's dipole. Structures, and every value that names no other method, are from r²SCAN+rVV10 on a shifted 2×2 k-mesh, at its own lattice constant. Structures, paths and vibrations are on quicker settings (450 eV, coarser grids and softer datasets), and the values under energies are single points at 500 eV. At each minimum and top the next lower total moment was tried too. So was the next higher, if the free guest and the empty sheet have that much, if moments were opposed, or if the gap for turning a spin was under 1.2 eV. Where a low-lying state had two or more unpaired electrons on separate atoms, one start with those opposed was tried as well. The values of HSE06+D3(BJ), rev-vdW-DF2, RPBE+D3(0) are single points at those structures, from r²SCAN+rVV10's lowest spin state and any of another total within 0.4 eV, and not their own minima or saddles. D3 is added by the library dftd3, with no three-body term. Each value under energies includes the change that r²SCAN+rVV10 gave on a shifted 4×4 k-mesh. The periodic cell is neutral, with one guest, and the sheet free-standing, with no substrate or field. Spin is collinear, with no spin–orbit coupling. Energies are static, with no zero-point or thermal terms, except where they say so.", "search": "The learned potential PET-MAD-S 1.6 proposed the structures: it dropped the atom on up to ten spots of each face (or of one, where they're alike) and put it at 16 random places in the sheet, all within 3.4 Å of the defect's middle, and relaxed 1 way through, of which 1 had its minima relaxed in DFT. The minima and tops given here were then relaxed in r²SCAN+rVV10, with every atom free and the cell fixed, by our own optimiser. A hop's images were roughly relaxed across it, each with a spring to its proposed place, and its saddle was then converged with no spring. A saddle's order was tested only in the guest's own vibrations. The atom was also dropped into the widest channel in r²SCAN+rVV10 itself, and straight over the potential's best landing if that lay within the sheet and no other drop had reached it. The potential disfavours an unbonded atom, so DFT also followed the way straight through the widest channel. The path is the lowest over all those hops, which may be joined through copies by symmetry. Hops that looked far lower than the highest weren't climbed. No path was tried on which the atom stays behind in place of one of the sheet's, or carries one away, so a lower route may exist.", "lab_check": "This kind missed its only measured barrier: r²SCAN+rVV10 gives 4.2 eV for H through flat graphene, four times the 1.0 eV that one lab infers for it (Sun et al., arXiv:1912.09220), perhaps of another process. H's binding to graphene is within 3% of a value inferred from its lifetime on graphite, and Si's bond in graphene's vacancy within 4% of its imaged length. Six of seven observed sites or moments are right. The exception is H on h-BN, which is seen on B in a thin film, and here rests unbonded. Nothing is checked for the chalcogenides, or for a barrier at a defect.", "known_errors": "The search can miss a lower path or minimum. Two random cases that were searched again, harder and from another seed, gave the same within 1 meV, which is too few to say how often. The cell's size is still untested for atoms. The other functionals are at the main one's lattice constant, so part of their spread is strain. In graphene and h-BN, RPBE gains about 0.8 eV for each Å by which the sheet's bonds lengthen in all, which can be most of a low barrier, and rev-vdW-DF2 a third of that. ", "definitions": "A minimum counts if the guest has pulled none of the sheet's atoms from its place and lies within 4.2 Å of the defect's axis, or else only where no other was found. A landing is the lowest such one that an atom dropped from that side relaxed into, which can lie within the sheet, or any lower one on the paths at over 0.5 Å from the middle on that side, if the way from there has the same top. A barrier is the path's top over that landing, so it leaves out the energy to get away again afterwards. The binding energy is the free atom's and the empty sheet's, less that of the deepest minimum that counts, which needn't lie on the path. A height is over the sheet's middle plane, as that lies about the atom. ", "doubts": ["Some of these results are doubtful; see the notes after them."], "empty_sheet": {"cell": "C60O6", "lattice_constant_A": 2.456, "faces_are_alike": true, "widest_straight_channel_radius_to_the_nuclei_A": 2.82, "buckling_A": 0.0, "cell_moment_muB": 0, "about": "It was relaxed from the lowest form that an earlier search, in our DFT code, had found from starts near the plain cut. One whose atoms have hopped to other sites could be lower.", "largest_move_as_the_opening_relaxed_A": 0.04}, "free_atom_moment_muB": {"r²SCAN+rVV10": 1.0, "HSE06+D3(BJ)": 1.0, "rev-vdW-DF2": 1.0, "RPBE+D3(0)": 1.0}, "energies": {"barrier_from_above_eV": {"r²SCAN+rVV10": 1.15, "rev-vdW-DF2": 1.19, "RPBE+D3(0)": 1.31}, "binding_energy_eV": {"r²SCAN+rVV10": 1.11, "HSE06+D3(BJ)": 0.91, "rev-vdW-DF2": 1.25, "RPBE+D3(0)": 1.15}, "top_over_the_free_atom_eV": {"r²SCAN+rVV10": 0.03, "rev-vdW-DF2": -0.06, "RPBE+D3(0)": 0.16}, "deepest_minimum_over_half_a_molecule_of_Cl₂_eV": {"r²SCAN+rVV10": 0.18, "HSE06+D3(BJ)": 0.4, "rev-vdW-DF2": 0.16, "RPBE+D3(0)": 0.15}, "top_over_half_a_molecule_of_Cl₂_eV": {"r²SCAN+rVV10": 1.32, "rev-vdW-DF2": 1.36, "RPBE+D3(0)": 1.46}, "deepest_minimum_over_an_adatom_on_the_perfect_sheet_eV": {"r²SCAN+rVV10": -0.23, "HSE06+D3(BJ)": -0.24, "rev-vdW-DF2": -0.19, "RPBE+D3(0)": -0.15}, "top_over_an_adatom_on_the_perfect_sheet_eV": {"r²SCAN+rVV10": 0.92, "rev-vdW-DF2": 1.01, "RPBE+D3(0)": 1.15}}, "the_guest's_vibrations_per_cm": {"about": "Harmonic, and negative where imaginary. The sheet is held still, so the top's lowest, which is taken as the one along the path, can be real. Those under about 100, or 200 for H, are within the noise.", "at_the_landing_from_above": [19, 63, 134], "at_the_top": [-111, 155, 179]}, "what_zero_point_energy_would_add_to_the_barrier_eV": 0.01, "rates": {"about": "Passages a second of an atom at the upper landing, by harmonic transition-state theory with no tunnelling: the prefactor times exp(−barrier/kT). The prefactor has only the guest's own vibrations and zero-point energy, with the sheet held still and soft or imaginary modes taken as at least 50 cm⁻¹, so it's rough, by a factor of ten or more. It leaves out getting away on the far side, and the atom's leaving, pairing or etching the sheet by easier ways.", "at_25_C": {"log10_of_the_prefactor_per_s": 11.6, "log10_of_the_rate_per_s": {"r²SCAN+rVV10": -7.8, "rev-vdW-DF2": -8.5, "RPBE+D3(0)": -10.5}, "spread_in_decades": 2.7}, "at_400_C": {"log10_of_the_prefactor_per_s": 11.7, "log10_of_the_rate_per_s": {"r²SCAN+rVV10": 3.0, "rev-vdW-DF2": 2.7, "RPBE+D3(0)": 1.8}, "spread_in_decades": 1.2}}, "landing_from_above": {"height_A": 2.68, "nearest_neighbours_A": {"C": [2.75, 2.76]}, "moment_in_the_guest's_paw_sphere_muB": 0.28, "guest_bader_charge_e": -0.54, "largest_move_of_a_sheet_atom_A": 0.05, "cell_moment_muB": {"r²SCAN+rVV10": 1.0, "HSE06+D3(BJ)": 1.0, "rev-vdW-DF2": 1.0, "RPBE+D3(0)": 1.0}}, "top_of_the_path": {"height_A": -0.01, "nearest_neighbours_A": {"O": [2.84, 2.84, 2.84, 2.84, 2.86, 2.86]}, "moment_in_the_guest's_paw_sphere_muB": 0.53, "guest_bader_charge_e": -0.28, "largest_move_of_a_sheet_atom_A": 0.03, "cell_moment_muB": {"rev-vdW-DF2": 0.69, "RPBE+D3(0)": 0.69}, "energy_of_deforming_the_sheet_alone_eV": 0.03}, "held_in_the_widest_channel": {"about": "In r²SCAN+rVV10 on the quicker settings, with the atom held at the height at which that is narrowest, and all else roughly relaxed on a spring. It needn't be a minimum or a saddle.", "over_the_free_atom_eV": 0.07}, "path": {"about": "From above to below, in r²SCAN+rVV10 on the quicker settings and the coarser mesh. Energies count from the landing from above, and the images' include the smearing's entropy. Images are only roughly relaxed, on springs, and can lie a few per cent over a saddle. Of two humps in a hop that mirror each other only one was climbed.", "steps": [{"minimum_eV": 0.0, "height_A": 2.68, "nearest_neighbours_A": {"C": [2.75, 2.76]}}, {"hop": "climbed", "top_eV": 1.13, "images_height_A": [2.68, 2.65, 2.55, 2.57, 2.65, 2.67, 2.67, 2.66, 2.56, 2.4, 2.28, 2.14, 2.04, 1.79, 1.42, 1.05, 0.7, 0.35, -0.01, -0.36, -0.71, -1.06, -1.41, -1.81, -2.04, -2.13, -2.28, -2.41, -2.57, -2.66, -2.7, -2.68, -2.65, -2.57, -2.56, -2.66, -2.68], "images_eV": [0.0, 0.0, 0.01, 0.04, 0.09, 0.2, 0.3, 0.37, 0.38, 0.39, 0.4, 0.42, 0.43, 0.47, 0.59, 0.71, 0.88, 1.05, 1.12, 1.05, 0.88, 0.7, 0.57, 0.47, 0.43, 0.42, 0.4, 0.39, 0.38, 0.37, 0.3, 0.2, 0.09, 0.04, 0.01, 0.0, 0.0], "images_cell_moment_muB": [1.0, 1.0, 1.0, 1.0, 1.0, 1.0, 1.0, 1.0, 1.0, 1.0, 1.0, 1.0, 1.0, 1.0, 1.0, 1.0, 1.0, 0.9, 0.9, 0.9, 1.0, 1.0, 1.0, 1.0, 1.0, 1.0, 1.0, 1.0, 1.0, 1.0, 1.0, 1.0, 1.0, 1.0, 1.0, 1.0, 1.0]}, {"minimum_eV": 0.0, "height_A": -2.68, "nearest_neighbours_A": {"C": [2.75, 2.76]}}], "crosses_this_far_from_the_axis_A": 0.0}, "structures": {"about": "Cartesian positions in Å, from r²SCAN+rVV10, of the guest and then of 24 of the sheet's atoms about its way.", "cell": [[14.737, 0.0, 0.0], [-7.368, 12.762, 0.0], [0.0, 0.0, 14.0]], "empty": ["C -1.21 3.51 0.00", "O 0.00 2.82 0.00", "C 2.43 -2.81 0.00", "O 2.45 -1.41 0.00", "O 2.45 1.41 0.00", "C 3.65 0.70 0.00", "C 1.21 3.51 0.00", "C 2.43 2.81 0.00", "C 1.23 4.94 0.00", "C 3.65 -0.70 0.00", "C 3.66 3.53 0.00", "C -3.66 -3.53 0.00", "C -4.89 1.40 0.00", "C -3.65 0.70 0.00", "C -1.23 -4.94 0.00", "C -2.43 -2.81 0.00", "C -1.21 -3.51 0.00", "C -3.65 -0.70 0.00", "O -2.45 -1.41 0.00", "O -2.45 1.41 0.00", "C -3.66 3.53 0.00", "C -2.43 2.81 0.00", "O 0.00 -2.82 0.00", "C 1.21 -3.51 0.00"], "landing_from_above": ["Cl 3.69 -0.02 2.68", "C -1.21 3.51 0.00", "O 0.00 2.82 -0.01", "C 2.44 -2.80 0.00", "O 2.46 -1.41 -0.05", "O 2.46 1.41 -0.04", "C 3.64 0.72 0.02", "C 1.21 3.50 0.00", "C 2.44 2.80 0.00", "C 1.23 4.93 0.01", "C 3.64 -0.72 0.02", "C 3.66 3.53 0.00", "C -3.66 -3.53 0.00", "C -4.89 1.40 0.00", "C -3.65 0.71 0.00", "C -1.23 -4.93 0.01", "C -2.43 -2.80 0.00", "C -1.21 -3.51 0.00", "C -3.65 -0.71 0.00", "O -2.45 -1.41 0.00", "O -2.45 1.41 0.00", "C -3.66 3.53 0.00", "C -2.43 2.80 0.00", "O 0.00 -2.82 -0.01", "C 1.21 -3.50 0.00"], "top_of_the_path": ["Cl 0.00 0.00 -0.01", "C -1.21 3.51 0.00", "O 0.00 2.84 -0.01", "C 2.44 -2.81 0.00", "O 2.47 -1.43 0.00", "O 2.46 1.42 0.00", "C 3.65 0.70 0.00", "C 1.21 3.52 -0.01", "C 2.44 2.81 -0.01", "C 1.23 4.94 -0.01", "C 3.65 -0.71 0.00", "C 3.66 3.54 0.00", "C -3.66 -3.54 0.00", "C -4.90 1.40 0.00", "C -3.65 0.71 0.00", "C -1.23 -4.94 0.00", "C -2.44 -2.81 0.01", "C -1.21 -3.52 0.01", "C -3.65 -0.70 0.00", "O -2.46 -1.42 0.01", "O -2.47 1.43 0.00", "C -3.67 3.54 0.00", "C -2.44 2.81 0.00", "O 0.00 -2.84 0.01", "C 1.21 -3.51 0.01"]}, "notes_on_the_results": {"doubts": ["2 of the proposed minima didn't relax in DFT, and could be lower."]}, "run_times": ["r²SCAN+rVV10 relaxations of the perfect sheet's unit in VASP, at eight lattice constants (2 atoms): 292 s on 8 vCPUs (AMD EPYC).", "r²SCAN+rVV10 relaxation in VASP, with any trials of other spin states, 8 runs (66 to 67 atoms): 544 to 22,576 s each on 16 vCPUs (AMD EPYC).", "a search for resting places and paths, by the learned potential PET-MAD-S 1.6 (67 atoms): 251 s on 8 vCPUs (AMD EPYC).", "r²SCAN+rVV10 relaxation of one image across its path, in VASP, 104 runs (67 atoms): 418 to 13,427 s each on 16 vCPUs (AMD EPYC, Intel Xeon).", "a search for a saddle in VASP, with no result, 2 runs: 13,851 to 19,693 s each on 16 vCPUs (AMD EPYC).", "r²SCAN+rVV10 search for a saddle in VASP, with the guest's vibrations and any trials of other spin states there, 2 runs (67 atoms): 14,519 to 21,564 s each on 16 vCPUs (AMD EPYC, Intel Xeon).", "single points in VASP, with any trials of other spin states, by r²SCAN+rVV10, rev-vdW-DF2, RPBE+D3(0), 3 runs (66 to 67 atoms): 2,959 to 32,334 s each on 16 vCPUs (AMD EPYC).", "single points in VASP, with any trials of other spin states, by r²SCAN+rVV10, HSE06+D3(BJ), 2 runs (66 to 67 atoms): 1,606 to 3,433 s each on 32 vCPUs (AMD EPYC).", "a hybrid's single point in VASP, with no result: 10,513 s on 32 vCPUs (AMD EPYC).", "single points in VASP, with any trials of other spin states, by r²SCAN+rVV10 (66 atoms): 444 s on 16 vCPUs (Intel Xeon).", "the guest's vibrations by finite differences, in r²SCAN+rVV10, in VASP (67 atoms): 989 s on 16 vCPUs (Intel Xeon).", "single points in VASP, with any trials of other spin states, by r²SCAN+rVV10, rev-vdW-DF2, RPBE+D3(0), 2 runs (1 to 2 atoms): 192 to 544 s each on 8 vCPUs (AMD EPYC).", "single points in VASP, with any trials of other spin states, by r²SCAN+rVV10, HSE06+D3(BJ), 2 runs (1 to 2 atoms): 138 to 360 s each on 8 vCPUs (AMD EPYC, Intel Xeon).", "single points in VASP, with any trials of other spin states, by r²SCAN+rVV10 (1 atoms): 139 s on 8 vCPUs (AMD EPYC).", "r²SCAN+rVV10 relaxation in VASP, with any trials of other spin states (2 atoms): 203 s on 8 vCPUs (Intel Xeon)."]}